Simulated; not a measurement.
{"step": "ZnCl* → Zn* + Cl*", "face": "Ni(111)", "about": "Part of a network of reactions for the thermal atomic layer deposition of Ni on itself. The slab was cut from the crystal at rev-vdW-DF2's lattice (a = 3.497 Å), and is 6.1 Å thick, with its lowest 50% of atoms held. It's a magnet in rev-vdW-DF2, with up to 0.7 μB on an atom, and the learned potentials that proposed its structures take no spin. In rev-vdW-DF2's tests of this slab with Cl, CO and an adatom, a finer k-mesh than the energies' moved an energy of adsorption by up to 0.01 eV (0.8%), a wider cell (where the site was the same) by 0.007 eV (0.4%), and more held layers by 0.01 eV (0.6%), where the percentages are of those energies' mean size. r²SCAN+rVV10 makes the clean slab a stronger magnet than rev-vdW-DF2 does (0.81 μB an atom against 0.65), and can stand apart on it: counted from CH₄ and H₂, it puts a C atom 0.48 eV higher, against at most 0.13 on the pure metals without spin.", "method": "Plane-wave PAW DFT in our DFT code. rev-vdW-DF2 made the structures and vibrations, from starts that learned potentials proposed, and r²SCAN+rVV10, optB88-vdW and RPBE are single points on those structures. optB88-vdW is close kin to rev-vdW-DF2, so their agreement shows little, and RPBE has no dispersion, so it binds large fragments too weakly. A star marks what is adsorbed. Each fragment is alone in its cell on a clean face, where a film that grows is crowded and rough. Energies are electronic, with no zero-point energy unless they say so. The slab is Ni64, with its lowest 32 atoms held, in a cell of 0.85 nm² by 22.5 Å, with a dipole correction. Its k-mesh is 2×2 shifted for structures and 3×3 shifted for energies, which are extrapolated from a Gaussian smearing of 0.2 eV. Each energy had a search for lower electronic states. rev-vdW-DF2's also tested for a magnet, and the other methods have spin only where it found one. Wavenumbers are with the slab held still, so by the reduced mass the stretch of a bond to one of its atoms is too low, by up to about half where that atom is much the lighter. Reactants and products are each at their lowest found, and apart, from runs that aren't among those timed here. Atoms count as bonded within 1.22 times the sum of their covalent radii plus 0.1 Å, and hollows of different stacking aren't told apart.", "search": "The learned potential PET-MAD began 18 scans and 40 guesses with the bonds half made, and refined the lowest, which it also tried at 24 other places. Another learned potential climbed from 32 copies of the lowest tops. DFT tried 2 of the lowest paths, and a lower one may exist. Moves between sites and conformers are taken to be faster than the step. One calculator jumped between all these structures, which is the likely cause of any warning on its trajectory's energy.", "known_errors": ["Against 15 barriers of small molecules on Ru, Rh, Ir and NiAl, derived from measurements (three are those of functionals that match molecular beams, one of them RPBE), the mean absolute error was 0.41 eV (46% of the mean size) in rev-vdW-DF2, 0.50 (55%) in r²SCAN+rVV10, 0.35 (39%) in optB88-vdW and 0.16 (18%) in RPBE. On average rev-vdW-DF2 put the 7 from the gas 0.56 eV (77%) too low, the 5 splittings on the surface 0.29 eV (31%) too low and the 3 recombinations 0.28 eV (22%) too high. In rev-vdW-DF2, 29 differences between them of over 0.2 eV (0.87 on average) were 58% off, and 86% had the right sign. So rev-vdW-DF2 missed our pass mark (0.2 eV and 25%, with differences under 50% off and 85% right in sign). RPBE met it. Trends between faces are barely tested. No measured case had a halogen, a precursor or a large ligand, or was on Mo or a silicide.", "In all 26 whole reactions that were checked against tabulated enthalpies (of metal halides, carbonyls and RuO₄), all four methods put the way from the gaseous precursor to the film too far uphill, by a mean 1.6 to 1.9 eV a molecule (47% to 57% of the mean size). Their spread doesn't show this error, and how it's shared among the steps is unknown.", "A random 162 steps were searched again on PET-MAD alone, about three times as hard and from another seed. In rev-vdW-DF2 its top was over 0.1 eV lower (about 14% of a typical barrier) in 24, and that much higher in 11. Only 10 of the lower ones were converged saddles that lead to the products, and those were at most 0.5 eV lower.", "As a test of the program alone, VASP made r²SCAN+rVV10 single points on the same structures for 1099 steps of smaller fragments without spin. Its barriers differed from our DFT code's by a mean 0.004 eV (0.6% of their mean size), and by at most 0.03."], "outcome": "The top is a saddle that was converged on DFT's forces, with a negative curvature along its mode. DFT relaxations from its two sides gave the structures before and after it. Those could stop at 0.05 eV/Å, so either may be a shelf and no true minimum.", "top_above_the_reactants_eV": {"rev-vdW-DF2": 0.18, "r²SCAN+rVV10": 0.14, "optB88-vdW": 0.18, "RPBE": 0.56, "range": "0.42 eV, 158% of their mean size (0.04 eV without RPBE)"}, "reaction_energy_eV": {"rev-vdW-DF2": -0.23, "r²SCAN+rVV10": -0.25, "optB88-vdW": -0.19, "RPBE": 0.25, "range": "0.50 eV, 217% of their mean size (0.06 eV without RPBE)", "signs": "differ, but only by RPBE's"}, "rates": {"about": "By transition-state theory, at kT/h over the highest in free energy of the top and the two sides, with no tunnelling, diffusion or count of equivalent paths. Where two fragments meet, a constant is per site, and is to be multiplied by both coverages. The adsorbate's atoms vibrate harmonically on a rigid slab, with imaginary modes and those under 50 cm⁻¹ raised to that, which understates the entropy of what is loosely bound.", "°C": [200, 300, 400], "forward": {"rev-vdW-DF2_zero_point_change_to_the_top_eV": -0.01, "rev-vdW-DF2_prefactor_over_the_top_at_300_°C_per_s": "8.5e+11", "log10_rate_constant_per_s": {"rev-vdW-DF2": [10.1, 10.4, 10.7], "r²SCAN+rVV10": [10.5, 10.7, 10.9], "optB88-vdW": [10.1, 10.4, 10.6], "RPBE": [6.1, 7.1, 7.8], "range": [4.4, 3.6, 3.1], "range_without_RPBE": [0.4, 0.3, 0.3]}}, "backward": {"rev-vdW-DF2_zero_point_change_to_the_top_eV": -0.01, "rev-vdW-DF2_prefactor_over_the_top_at_300_°C_per_s": "5.4e+12", "log10_rate_constant_per_s": {"rev-vdW-DF2": [8.5, 9.2, 9.8], "r²SCAN+rVV10": [8.6, 9.4, 9.9], "optB88-vdW": [8.9, 9.6, 10.1], "RPBE": [9.6, 10.2, 10.6], "range": [1.1, 1.0, 0.8], "range_without_RPBE": [0.4, 0.4, 0.3]}}}, "in_rev-vdW-DF2": {"apart": {"ZnCl*": "Zn to 3 Ni", "Zn*": "Zn to 3 Ni", "Cl*": "Cl to 3 Ni"}, "along_the_path": {"before": {"eV_against_the_top_on_the_structures_mesh": -0.04, "parting_Zn1–Cl2_Å": 2.38, "bonded": "Zn to 3 Ni; Cl to 1 Ni"}, "top": {"eV_against_the_top_on_the_structures_mesh": 0.0, "parting_Zn1–Cl2_Å": 2.51, "bonded": "Zn to 3 Ni; Cl to 1 Ni"}, "after": {"eV_against_the_top_on_the_structures_mesh": -0.15, "parting_Zn1–Cl2_Å": 3.39, "bonded": "Zn to 3 Ni; Cl to 2 Ni"}}, "at_the_top": {"bonds_to_the_slab_Å": {"Zn1–Ni(s)": [2.42, 2.43, 2.43], "Cl2–Ni(s)": [2.28]}, "own_bonds_Å": {"Zn1–Cl2": 2.51}, "bader_charge_e": -0.12, "bader_charges_e": {"Zn1": 0.4, "Cl2": -0.52}, "work_function_eV": {"clean": 5.33, "with_it": 5.02}, "d_band_centre_of_the_bonded_atoms_when_clean_eV": -1.46, "moment_of_the_cell_μB": {"clean": 41.45, "with_it": 41.15}, "largest_move_of_a_slab_atom_Å": 0.11, "wavenumbers_cm-1": "49i 55 72 111 167 206", "structure_Å": "Zn1 0.00 0.00 1.92; Cl2 1.72 -1.79 2.24; Ni(s) -1.33 0.78 0.05; Ni(s) -0.11 -1.40 -0.06; Ni(s) 1.18 0.81 -0.04; Ni(s) 2.41 -1.37 0.11"}}, "run_times": ["a search for a fragment's poses with the learned potential PET-MAD (66 atoms): 125 s on 16 vCPUs (AMD EPYC).", "a search for a step's saddles with the learned potential PET-MAD (66 atoms): 559 s on 16 vCPUs (AMD EPYC).", "rev-vdW-DF2 search for a saddle and its ends in our DFT code, with the learned potential PET-MAD choosing the steps (66 atoms): 1,175 s on 16 vCPUs (Intel Xeon).", "rev-vdW-DF2 relaxation of a slab in our DFT code (64 atoms): 78 s on 16 vCPUs (AMD EPYC).", "rev-vdW-DF2 single point on a slab in our DFT code, with a search for lower electronic states, 3 runs (64 to 66 atoms): 145 to 168 s each on 16 vCPUs (AMD EPYC, Intel Xeon).", "r²SCAN+rVV10 single point on a slab in our DFT code, with a search for lower electronic states, 2 runs (64 to 66 atoms): 444 to 550 s each on 16 vCPUs (AMD EPYC, Intel Xeon).", "optB88-vdW single point on a slab in our DFT code, with a search for lower electronic states, 2 runs (64 to 66 atoms): 158 to 323 s each on 16 vCPUs (AMD EPYC, Intel Xeon).", "RPBE single point on a slab in our DFT code, with a search for lower electronic states, 2 runs (64 to 66 atoms): 316 to 451 s each on 16 vCPUs (Intel Xeon).", "searches for saddles and their ends with a learned potential, and not DFT (66 atoms): 12 s on one shared H100.", "rev-vdW-DF2 force constants of an adsorbate by finite differences in our DFT code (66 atoms): 216 s on 16 vCPUs (AMD EPYC)."]}